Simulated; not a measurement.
{"formula": "Ir2CuB2", "space_group": "I4/mmm", "property": "orbital make-up of the electronic states", "method": {"name": "r²SCAN, with Löwdin's projections of the states", "program": "our DFT code", "known_error": "In our tests on 61 crystals, our DFT code and VASP agreed within 0.05 eV on a centre and 1 point on a share nine times in ten, but another choice of orbitals often changes a share by 10 to 60% of itself, and typically moves a centre by 0.1 eV, or by 0.3 for an early metal's d and 0.7 for a metal's p."}, "notes": ["Our DFT code projects the states on free atoms' orbitals, made orthogonal by Löwdin's method, and our own script averages over energy, so counts and shares are approximate.", "A shell's centre is the mean energy of the middle 80% of its filled states, over all its element's atoms, and its marks are the means around their 10% and 90% points. Its count includes its share of the bonds, so a formally empty shell has one too.", "Energies are from the Fermi level, and states are counted down to −12 eV, or −17 for B 2p. A shell may have gaps between its marks, so its centre is a mean and needn't be a level. Weight in a distant band can pull a mark far out, and the centre too.", "Densities of states are of both spins, and are converged to about 5%, except beside narrow peaks and in dips. Those at the Fermi level are averaged over about 0.1 eV, so beside a steep edge they take in its tail.", "The rest of the states lies in shells that aren't named, such as most elements' outer s, or in no orbital, as between the atoms. Most metals' empty p shells aren't projected on, so their neighbours' counts and shares take in part of that weight.", "These states are calculated without spin–orbit coupling, which would split Ir 5d."], "values": {"filled_shells": {"Ir 5d": {"electrons_per_atom": 7.8, "centre_eV": -3.81, "lower_mark_eV": -6.8, "upper_mark_eV": -1.0}, "Cu 3d": {"electrons_per_atom": 9.7, "centre_eV": -2.58, "lower_mark_eV": -4.3, "upper_mark_eV": -1.2}, "B 2p": {"electrons_per_atom": 2.4, "centre_eV": -5.84, "lower_mark_eV": -10.8, "upper_mark_eV": -1.7}}, "states_at_the_fermi_level_per_eV_per_atom": 0.3, "mean_states_per_eV_per_atom_in_ranges_from_the_fermi_level": {"−1.5 to 0 eV": 0.68, "−0.3 to 0 eV": 0.32, "0 to 0.3 eV": 0.28, "0 to 1.5 eV": 0.22}, "shares_at_the_fermi_level_percent": {"Ir 5d": 52, "B 2p": 18, "Cu 3d": 17, "the rest": 13}, "states_at_the_fermi_level_per_eV_per_atom_of_its_element": {"Ir 5d": 0.39, "Cu 3d": 0.26, "B 2p": 0.13}}, "structure": {"cell": {"a": 2.904, "c": 12.837}, "sites": [["Ir", "4e", 0, 0, 0.3714], ["Cu", "2a", 0, 0, 0], ["B", "4d", 0, 0.5, 0.25]], "relaxed_in": "r²SCAN", "starting_structure": "a calculated one from the Alexandria database"}, "ground_state": {"method": "r²SCAN", "program": "our DFT code", "energy_above_hull_meV_per_atom": 33, "magnetic_order": "none"}, "notes_on_the_results": {"notes": ["Within 1.5 eV of the Fermi level the density of states, per eV and atom and averaged over about 0.1 eV, is highest (1.09) at −1.45 eV. Within 1.5 eV of the Fermi level it is lowest (0.10) at +0.70 eV."]}, "run_times": {"this_property": ["Our DFT code, r²SCAN single point with density of states (5 atoms, 13×13×13 k-mesh, 23×23×23 k-mesh for the density of states): 12 s on 16 vCPUs (AMD EPYC)."]}}